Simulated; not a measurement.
{"formula": "Ra3Co2H12", "space_group": "P-3m1", "property": "electric field gradients and quadrupole couplings", "method": {"name": "r²SCAN", "program": "dft", "known_error": "In our tests on 74 crystals, 83 quadrupole couplings of various elements lay typically 10% from the measured ones, and within 25% four times in five, though small ones can be far off."}, "notes": ["The gradients are for atoms at rest. Vzz is the tensor's principal value of largest size. A coupling is the size of eQVzz/h, for the isotope's tabulated quadrupole moment Q (Stone, IAEA, INDC(NDS)-0833, 2021). A site's number counts its element's sites in the structure's order.", "We haven't compared a gradient at Ra1 and Ra2 with measurement, so the known error doesn't cover it.", "Our tests had no ²H.", "The values leave out spin–orbit coupling.", "The remaining notes are on the crystal's structure and ground state.", "Nearly all the compounds of Ra from which the hull is built are copies of like elements' compounds, so a missing competing phase is likelier than usual.", "The gap in r²SCAN is typically 20 to 30% too narrow, by our tests."], "structure": {"cell": {"a": 5.491, "c": 8.814}, "sites": [["Ra", "1a", 0, 0, 0], ["Ra", "2d", "1/3", "2/3", 0.3571], ["Co", "2d", "1/3", "2/3", 0.7621], ["H", "6i", 0.1973, 0.8027, 0.6627], ["H", "6i", 0.4616, 0.5384, 0.8667]], "relaxed_in": "r²SCAN", "starting_structure": "a guess, made by putting other elements into another crystal's structure, with its cell estimated from like compounds, by learned potentials and a fit to DFT's volumes"}, "values": {"sites": {"Ra1": {"Vzz_1e21_V_per_m2": 14.8, "asymmetry": 0.0}, "Ra2": {"Vzz_1e21_V_per_m2": 13.4, "asymmetry": 0.0}, "Co": {"Vzz_1e21_V_per_m2": -0.45, "asymmetry": 0.0, "Vzz_axis": "along c", "isotope": "59Co", "quadrupole_coupling_size_MHz": 4.56, "highest_NQR_line_MHz": 0.977}, "H1": {"Vzz_1e21_V_per_m2": 0.94, "asymmetry": 0.24, "isotope": "2H", "quadrupole_coupling_size_MHz": 0.065, "highest_NQR_line_MHz": 0.052}, "H2": {"Vzz_1e21_V_per_m2": 1.08, "asymmetry": 0.0, "isotope": "2H", "quadrupole_coupling_size_MHz": 0.075, "highest_NQR_line_MHz": 0.056}}}, "ground_state": {"method": "r²SCAN", "program": "dft", "energy_above_hull_meV_per_atom": 0, "magnetic_order": "none"}, "notes_on_the_results": {"notes": ["By Löwdin's projections, Co's d orbitals hold 7.88 electrons, and dxy + dx²−y² − (dxz + dyz)/2 − dz² is −0.01, with z along the axis of Vzz. These counts move charge from anions to cations, so they compare only between sites with like neighbours, and to about 0.03 electron. A positive imbalance makes Vzz more positive, but uneven p orbitals, which aren't counted, often outweigh it."]}, "run_times": {"this_property": ["r²SCAN single point with electric field gradients (17 atoms, 240 k-points): 38 s on 4 vCPUs (Intel Xeon).", "r²SCAN single point (17 atoms, 240 k-points): 17 s on 4 vCPUs (Intel Xeon).", "Together these used 3.7 vCPU-minutes."]}}